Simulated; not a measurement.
{"formula": "TiO", "space_group": "P-6m2", "property": "optical response and colour of a metal", "method": {"name": "r²SCAN+U (U = 1.4 eV on Ti)", "program": "dft", "known_error": "In our tests on 21 metals, its reflectance near 633 nm missed the measured one by 4 percentage points in the median, but by 19 to 28 in copper, TiN and AuAl₂, and in an earlier test by 38 in VN."}, "notes": ["The spectrum is that of independent particles, without local fields or spin–orbit coupling. The free electrons' damping isn't calculated, but taken as 0.1 eV. The transitions between bands are smeared by 0.1 eV, and their lifetimes, which would smooth peaks and dips, are left out.", "A reflectance is a flat surface's at normal incidence, and the colour is that of its mirror reflection in daylight. They and ε are means over polarisations. The film is free-standing and has that mean ε, and the sunlight is AM1.5G. The sphere is far smaller than the wavelength, and a value for a range is a mean over photon energy.", "Correlation, which makes the electrons of a narrow d band heavier, is left out, so the real plasma energies are probably lower.", "The remaining notes are on the crystal's structure and ground state.", "A real form can lie above another if it is made at high pressure or temperature. DFT can also misrank two forms, as r²SCAN puts rutile above anatase, and hcp Co above bcc."], "caution": "Some of these results are doubtful; see the notes after them.", "values": {"unscreened_plasma_energy_of_free_electrons_eV": null, "polarisation_of_plasmon_and_onset": "none, as they are those of the mean ε", "lowest_plasmon_eV": null, "interband_onset_eV": null, "reflectance_percent": {"450 nm": 54, "550 nm": 56, "633 nm": 51, "650 nm": 50}, "permittivity_at_633_nm": {"ε1": 19, "ε2": 24}, "interband_ε2": {"0.5 eV": 9.2, "0.75 eV": 7.0, "1 eV": 6.9, "1.25 eV": 12, "1.5 eV": 17, "2 eV": 25, "3 eV": 19, "5 eV": 2.3}, "colour_CIELAB": {"L*": 79, "a*": -2, "b*": 0, "C*": 2}, "sunlight_absorbed_by_an_opaque_piece_percent": 50, "daylight_through_a_10_nm_film_percent": 15, "width_of_hyperbolic_range_eV": 1.07, "absorption_of_a_small_sphere_in_water_um2_per_um3": {"400 to 700 nm": 9.9, "700 to 1350 nm": 1.9}, "mean_interband_ε2_from_800_to_2500_nm": 10}, "structure": {"cell": {"a": 2.813, "c": 2.823}, "sites": [["Ti", "1a", 0, 0, 0], ["O", "1d", "1/3", "2/3", 0.5]], "relaxed_in": "r²SCAN+U (U = 1.4 eV on Ti)", "starting_structure": "a calculated one from the Open Quantum Materials Database"}, "ground_state": {"method": "r²SCAN+U", "program": "dft", "energy_above_hull_meV_per_atom": 96, "magnetic_order": "none"}, "notes_on_the_results": {"notes": ["In this method it is a semimetal, whose few free carriers depend on how the Fermi level is smeared. Their plasma energy comes out about 0.4 eV (0.4 across c and 0.2 along c), which is too rough to count as a value, and the plasmon gets none either.", "Up to 8 eV, the mean ε₂ of the transitions between bands has local peaks of 30 at 2.2 eV and 12 at 4.0 eV. It is already over 1 at 0.3 eV, the lowest energy that is looked at, so no onset is given.", "At 633 nm, by axis, ε is 20 + 30i across c and 17 + 11i along c. Depending on the polarisation, it reflects 56% across c and 42% along c, a contrast of 13 points by the unrounded values.", "Between 0.5 and 5 eV, a small sphere of it in water absorbs with its most prominent peak at 3.76 eV, where its cross-section for each volume is 61 μm² per μm³ and ε is −1.7 + 3.1i for the polarisation that absorbs most. By 5 eV that cross-section has risen further, to 88. The sphere's plasmon needs ε₁ near −3.5 and a small ε₂.", "From 4.79 eV to 5.86 eV the crystal is hyperbolic: ε₁ is negative for one polarisation and positive for another, and in both larger in size than ε₂. The loss matters least at 5.64 eV, where ε is −1.2 + 0.15i across c and 4.7 + 0.54i along c. Its lower end is set by the negative ε₁, and just beyond it ε is −4.5 + 4.6i across c. Its upper end is set by the negative ε₁, and just beyond it ε is −0.07 + 0.08i across c.", "The remaining notes are on the crystal's structure and ground state.", "Another structure of this formula, one from the Materials Project in space group P-62m, lies 83 meV per atom below the crystal.", "The lowest calculated mixture of competing phases rests on the fitted energy of Ti, with which that metal's compounds are usually off by 0.1 eV for each of its atoms, and seldom by over 0.3. Alloys and other metal-rich compounds of Ti are left out in r²SCAN+U, and one of them might lower the mixture.", "The crystal comes out as a metal with its U, which suits insulators: a U favours moments, and an order of charges or orbitals that would open a gap can be missed."]}, "run_times": {"this_property": ["r²SCAN+U single point with independent-particle optics (2 atoms, 13,248 k-points, 23 bands, k·p interpolation between the k-points): 31 s on 4 vCPUs (AMD EPYC)."]}}